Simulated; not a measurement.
{"material": "amorphous Be₀.₆Si₀.₄O₁.₄ on GaN", "family": "amorphous insulators on GaN and silicon carbide", "design": {"channel": "GaN", "host": "Be", "guest": "Si", "share": 0.4, "nitrogen": 0}, "what": "one periodic stack of amorphous Be₀.₆Si₀.₄O₁.₄ and GaN(0001), with two interfaces", "formula": "Be34Ga120H18N120O89Si23", "method": "Quenched from the melt with the learned potential PET-MAD, and partly relaxed in r²SCAN with the channel's inner planes held. The barriers use this stack's line-up, HSE06 edges for the channel, and dielectric-dependent PBE0 edges for the vibrating glass. The channel is two mirrored halves, whose backs are capped with hydrogen and face each other across a gap.", "check_against_measurements": {"summary": "Barriers for holes were compared with 18 photoemission values from three groups, mostly of simple oxides on GaN. A change of insulator within one group's values was 0.63 eV off, against 1.03 eV for predicting no change, but among the metal oxides alone it was hardly better than predicting no change. Barriers for electrons failed the same check (1.6 eV off, no better than no change), and oxynitrides, the interface's own dipole and the other properties are unchecked.", "properties": {"barrier for holes": {"bar": "missed, with an error in a change of 0.63 eV, where 0.5 was allowed and predicting no change gives 1.03", "least_change_taken_as_resolved": "0.65 eV"}}, "failed": {"barrier for electrons": "an error in a change of 1.63 eV, against a bar of 0.50 and 1.60 for predicting no change"}}, "known_limit": "Against 12 measured cases on GaN and SiC, ten of this method's conduction edges were within about 0.8 eV, as often high as low. MgO's was about 3 eV too low, and that of an oxide of Al and Ti 1.5 eV too high. So a change in the barrier for electrons between insulators was no better than predicting none.", "caveats": ["By our own rule, a cell is partly crystallised if its cations' strongest Bragg peak is over half a perfect crystal's. Glassy ones have 0.15 to 0.4 of it, and some lie between.", "The hybrid's gaps of these glasses can miss those of real films by about 2 eV either way. Silica's is 9.9 eV against a measured 8.9 (Afanas'ev and Stesmans, 2000), and MgO's barriers on GaN are 2.3 eV for holes and 0.1 for electrons, against a measured 1.2 and 2.8 (Supardan and colleagues, 2019)."], "quench_ps": 13.8, "partly_crystallised": false, "strongest_bragg_peak_of_the_cations": 0.261, "barriers_ev": {"electrons": 3.819, "holes": 1.712}, "r2scan_gap_at_one_k_point_ev": 1.982, "largest_force_left_ev_angstrom": 0.154, "structure_from_learned_potential": {"lattice_angstrom": [[9.567, 5.524, 0.0], [-9.567, 5.524, 0.0], [0.0, 0.0, 47.163]], "sites_fractional": [["Ga", 0.9903, 0.5003, 0.596], ["Ga", 0.1617, 0.8284, 0.5943], ["Ga", 0.0093, 0.9971, 0.5998], ["Ga", 0.1635, 0.332, 0.5959], ["Ga", 0.3311, 0.6708, 0.5943], ["Ga", 0.3309, 0.1629, 0.5937], ["Ga", 0.4965, 0.4991, 0.5877], ["Ga", 0.664, 0.8363, 0.596], ["Ga", 0.498, 0.0, 0.5939], ["Ga", 0.6649, 0.3325, 0.5937], ["Ga", 0.8316, 0.6765, 0.5969], ["Ga", 0.8311, 0.1642, 0.595], ["N", 0.1602, 0.6598, 0.5808], ["N", 0.3292, 0.995, 0.5802], ["N", 0.1647, 0.1666, 0.582], ["N", 0.33, 0.5012, 0.5817], ["N", 0.5005, 0.8346, 0.5804], ["N", 0.4973, 0.3323, 0.5806], ["N", 0.6626, 0.6682, 0.5816], ["N", 0.8385, 0.9976, 0.5836], ["N", 0.6659, 0.1659, 0.5806], ["N", 0.8275, 0.5066, 0.5815], ["N", 0.9984, 0.8335, 0.581], ["N", 0.9971, 0.3344, 0.5825], ["Ga", 0.1652, 0.6657, 0.5399], ["Ga", 0.3325, 0.9984, 0.5395], ["Ga", 0.1651, 0.1655, 0.5406], ["Ga", 0.3309, 0.5001, 0.5393], ["Ga", 0.5006, 0.8337, 0.5397], ["Ga", 0.4997, 0.3315, 0.5388], ["Ga", 0.6687, 0.6689, 0.5395], ["Ga", 0.8354, 0.9995, 0.5413], ["Ga", 0.6668, 0.166, 0.5396], ["Ga", 0.8334, 0.502, 0.5403], ["Ga", 1.0, 0.8341, 0.5403], ["Ga", 0.9995, 0.3338, 0.5406], ["N", 0.0, 0.5, 0.5263], ["N", 0.1667, 0.8333, 0.5263], ["N", 0.0, 0.0, 0.5263], ["N", 0.1667, 0.3333, 0.5263], ["N", 0.3333, 0.6667, 0.5263], ["N", 0.3333, 0.1667, 0.5263], ["N", 0.5, 0.5, 0.5263], ["N", 0.6667, 0.8333, 0.5263], ["N", 0.5, 0.0, 0.5263], ["N", 0.6667, 0.3333, 0.5263], ["N", 0.8333, 0.6667, 0.5263], ["N", 0.8333, 0.1667, 0.5263], ["Ga", 0.0, 0.5, 0.4848], ["Ga", 0.1667, 0.8333, 0.4848], ["Ga", 0.0, 0.0, 0.4848], ["Ga", 0.1667, 0.3333, 0.4848], ["Ga", 0.3333, 0.6667, 0.4848], ["Ga", 0.3333, 0.1667, 0.4848], ["Ga", 0.5, 0.5, 0.4848], ["Ga", 0.6667, 0.8333, 0.4848], ["Ga", 0.5, 0.0, 0.4848], ["Ga", 0.6667, 0.3333, 0.4848], ["Ga", 0.8333, 0.6667, 0.4848], ["Ga", 0.8333, 0.1667, 0.4848], ["N", 0.1667, 0.6667, 0.4712], ["N", 0.3333, 1.0, 0.4712], ["N", 0.1667, 0.1667, 0.4712], ["N", 0.3333, 0.5, 0.4712], ["N", 0.5, 0.8333, 0.4712], ["N", 0.5, 0.3333, 0.4712], ["N", 0.6667, 0.6667, 0.4712], ["N", 0.8333, 1.0, 0.4712], ["N", 0.6667, 0.1667, 0.4712], ["N", 0.8333, 0.5, 0.4712], ["N", 0.0, 0.8333, 0.4712], ["N", 1.0, 0.3333, 0.4712], ["Ga", 0.1667, 0.6667, 0.4297], ["Ga", 0.3333, 1.0, 0.4297], ["Ga", 0.1667, 0.1667, 0.4297], ["Ga", 0.3333, 0.5, 0.4297], ["Ga", 0.5, 0.8333, 0.4297], ["Ga", 0.5, 0.3333, 0.4297], ["Ga", 0.6667, 0.6667, 0.4297], ["Ga", 0.8333, 1.0, 0.4297], ["Ga", 0.6667, 0.1667, 0.4297], ["Ga", 0.8333, 0.5, 0.4297], ["Ga", 0.0, 0.8333, 0.4297], ["Ga", 1.0, 0.3333, 0.4297], ["N", 0.0, 0.5, 0.4161], ["N", 0.1667, 0.8333, 0.4161], ["N", 0.0, 0.0, 0.4161], ["N", 0.1667, 0.3333, 0.4161], ["N", 0.3333, 0.6667, 0.4161], ["N", 0.3333, 0.1667, 0.4161], ["N", 0.5, 0.5, 0.4161], ["N", 0.6667, 0.8333, 0.4161], ["N", 0.5, 0.0, 0.4161], ["N", 0.6667, 0.3333, 0.4161], ["N", 0.8333, 0.6667, 0.4161], ["N", 0.8333, 0.1667, 0.4161], ["Ga", 0.0, 0.5, 0.3746], ["Ga", 0.1667, 0.8333, 0.3746], ["Ga", 0.0, 0.0, 0.3746], ["Ga", 0.1667, 0.3333, 0.3746], ["Ga", 0.3333, 0.6667, 0.3746], ["Ga", 0.3333, 0.1667, 0.3746], ["Ga", 0.5, 0.5, 0.3746], ["Ga", 0.6667, 0.8333, 0.3746], ["Ga", 0.5, 0.0, 0.3746], ["Ga", 0.6667, 0.3333, 0.3746], ["Ga", 0.8333, 0.6667, 0.3746], ["Ga", 0.8333, 0.1667, 0.3746], ["N", 0.1667, 0.6667, 0.3611], ["N", 0.3333, 1.0, 0.3611], ["N", 0.1667, 0.1667, 0.3611], ["N", 0.3333, 0.5, 0.3611], ["N", 0.5, 0.8333, 0.3611], ["N", 0.5, 0.3333, 0.3611], ["N", 0.6667, 0.6667, 0.3611], ["N", 0.8333, 1.0, 0.3611], ["N", 0.6667, 0.1667, 0.3611], ["N", 0.8333, 0.5, 0.3611], ["N", 0.0, 0.8333, 0.3611], ["N", 1.0, 0.3333, 0.3611], ["H", 0.3333, 1.0, 0.3394], ["H", 0.1667, 0.1667, 0.3394], ["H", 0.3333, 0.5, 0.3394], ["H", 0.5, 0.8333, 0.3394], ["H", 0.6667, 0.6667, 0.3394], ["H", 0.6667, 0.1667, 0.3394], ["H", 0.8333, 0.5, 0.3394], ["H", 0.0, 0.8333, 0.3394], ["H", 1.0, 0.3333, 0.3394], ["Ga", 0.9972, 0.5024, 0.9996], ["Ga", 0.1727, 0.8358, 0.0013], ["Ga", 0.006, 0.0048, 0.0019], ["Ga", 0.1635, 0.3331, 0.0002], ["Ga", 0.3391, 0.6755, 0.0009], ["Ga", 0.3328, 0.1728, 0.0002], ["Ga", 0.5067, 0.5007, 0.9983], ["Ga", 0.6684, 0.835, 0.0014], ["Ga", 0.5088, 0.0067, 0.0011], ["Ga", 0.6607, 0.3302, 0.9999], ["Ga", 0.8397, 0.6722, 0.9988], ["Ga", 0.8358, 0.1739, 0.0011], ["N", 0.1683, 0.6678, 0.0136], ["N", 0.3381, 0.0054, 0.0123], ["N", 0.1686, 0.1707, 0.0151], ["N", 0.337, 0.5037, 0.0109], ["N", 0.5033, 0.8379, 0.0155], ["N", 0.4989, 0.3338, 0.0148], ["N", 0.6728, 0.669, 0.0127], ["N", 0.8372, 0.0042, 0.0129], ["N", 0.6695, 0.1714, 0.0151], ["N", 0.8283, 0.5009, 0.0124], ["N", 0.004, 0.8348, 0.014], ["N", 0.0029, 0.3411, 0.0146], ["Ga", 0.1667, 0.6662, 0.0551], ["Ga", 0.3345, 0.0015, 0.0548], ["Ga", 0.1675, 0.1675, 0.0557], ["Ga", 0.3343, 0.5003, 0.0541], ["Ga", 0.5004, 0.834, 0.0559], ["Ga", 0.5001, 0.3334, 0.0553], ["Ga", 0.6675, 0.6662, 0.0546], ["Ga", 0.8337, 0.0008, 0.055], ["Ga", 0.6671, 0.1676, 0.0557], ["Ga", 0.8322, 0.4998, 0.0544], ["Ga", 0.9999, 0.8328, 0.0554], ["Ga", 0.0006, 0.3346, 0.0553], ["N", 0.0, 0.5, 0.0686], ["N", 0.1667, 0.8333, 0.0686], ["N", 0.0, 0.0, 0.0686], ["N", 0.1667, 0.3333, 0.0686], ["N", 0.3333, 0.6667, 0.0686], ["N", 0.3333, 0.1667, 0.0686], ["N", 0.5, 0.5, 0.0686], ["N", 0.6667, 0.8333, 0.0686], ["N", 0.5, 0.0, 0.0686], ["N", 0.6667, 0.3333, 0.0686], ["N", 0.8333, 0.6667, 0.0686], ["N", 0.8333, 0.1667, 0.0686], ["Ga", 0.0, 0.5, 0.1101], ["Ga", 0.1667, 0.8333, 0.1101], ["Ga", 0.0, 0.0, 0.1101], ["Ga", 0.1667, 0.3333, 0.1101], ["Ga", 0.3333, 0.6667, 0.1101], ["Ga", 0.3333, 0.1667, 0.1101], ["Ga", 0.5, 0.5, 0.1101], ["Ga", 0.6667, 0.8333, 0.1101], ["Ga", 0.5, 0.0, 0.1101], ["Ga", 0.6667, 0.3333, 0.1101], ["Ga", 0.8333, 0.6667, 0.1101], ["Ga", 0.8333, 0.1667, 0.1101], ["N", 0.1667, 0.6667, 0.1237], ["N", 0.3333, 1.0, 0.1237], ["N", 0.1667, 0.1667, 0.1237], ["N", 0.3333, 0.5, 0.1237], ["N", 0.5, 0.8333, 0.1237], ["N", 0.5, 0.3333, 0.1237], ["N", 0.6667, 0.6667, 0.1237], ["N", 0.8333, 1.0, 0.1237], ["N", 0.6667, 0.1667, 0.1237], ["N", 0.8333, 0.5, 0.1237], ["N", 0.0, 0.8333, 0.1237], ["N", 1.0, 0.3333, 0.1237], ["Ga", 0.1667, 0.6667, 0.1652], ["Ga", 0.3333, 1.0, 0.1652], ["Ga", 0.1667, 0.1667, 0.1652], ["Ga", 0.3333, 0.5, 0.1652], ["Ga", 0.5, 0.8333, 0.1652], ["Ga", 0.5, 0.3333, 0.1652], ["Ga", 0.6667, 0.6667, 0.1652], ["Ga", 0.8333, 1.0, 0.1652], ["Ga", 0.6667, 0.1667, 0.1652], ["Ga", 0.8333, 0.5, 0.1652], ["Ga", 0.0, 0.8333, 0.1652], ["Ga", 1.0, 0.3333, 0.1652], ["N", 0.0, 0.5, 0.1788], ["N", 0.1667, 0.8333, 0.1788], ["N", 0.0, 0.0, 0.1788], ["N", 0.1667, 0.3333, 0.1788], ["N", 0.3333, 0.6667, 0.1788], ["N", 0.3333, 0.1667, 0.1788], ["N", 0.5, 0.5, 0.1788], ["N", 0.6667, 0.8333, 0.1788], ["N", 0.5, 0.0, 0.1788], ["N", 0.6667, 0.3333, 0.1788], ["N", 0.8333, 0.6667, 0.1788], ["N", 0.8333, 0.1667, 0.1788], ["Ga", 0.0, 0.5, 0.2203], ["Ga", 0.1667, 0.8333, 0.2203], ["Ga", 0.0, 0.0, 0.2203], ["Ga", 0.1667, 0.3333, 0.2203], ["Ga", 0.3333, 0.6667, 0.2203], ["Ga", 0.3333, 0.1667, 0.2203], ["Ga", 0.5, 0.5, 0.2203], ["Ga", 0.6667, 0.8333, 0.2203], ["Ga", 0.5, 0.0, 0.2203], ["Ga", 0.6667, 0.3333, 0.2203], ["Ga", 0.8333, 0.6667, 0.2203], ["Ga", 0.8333, 0.1667, 0.2203], ["N", 0.1667, 0.6667, 0.2338], ["N", 0.3333, 1.0, 0.2338], ["N", 0.1667, 0.1667, 0.2338], ["N", 0.3333, 0.5, 0.2338], ["N", 0.5, 0.8333, 0.2338], ["N", 0.5, 0.3333, 0.2338], ["N", 0.6667, 0.6667, 0.2338], ["N", 0.8333, 1.0, 0.2338], ["N", 0.6667, 0.1667, 0.2338], ["N", 0.8333, 0.5, 0.2338], ["N", 0.0, 0.8333, 0.2338], ["N", 1.0, 0.3333, 0.2338], ["H", 0.3333, 1.0, 0.2555], ["H", 0.1667, 0.1667, 0.2555], ["H", 0.3333, 0.5, 0.2555], ["H", 0.5, 0.8333, 0.2555], ["H", 0.6667, 0.6667, 0.2555], ["H", 0.6667, 0.1667, 0.2555], ["H", 0.8333, 0.5, 0.2555], ["H", 0.0, 0.8333, 0.2555], ["H", 1.0, 0.3333, 0.2555], ["O", 0.6619, 0.6425, 0.8337], ["O", 0.777, 0.6447, 0.7219], ["O", 0.7754, 0.305, 0.8654], ["O", 0.9638, 0.5593, 0.7064], ["O", 0.1856, 0.3404, 0.6338], ["O", 0.8222, 0.3163, 0.6744], ["Be", 0.4843, 0.8385, 0.6431], ["Be", 0.007, 0.8197, 0.648], ["Be", 0.1577, 0.1793, 0.9481], ["O", 0.606, 0.275, 0.9616], ["O", 0.0373, 0.3622, 0.8261], ["O", 0.969, 0.7546, 0.7619], ["O", 0.3648, 0.6638, 0.7182], ["Be", 0.674, 0.7888, 0.8263], ["O", 0.1922, 0.655, 0.9192], ["Si", 0.1188, 0.5091, 0.8425], ["O", 0.3353, 0.7119, 0.632], ["Be", 0.9199, 0.5846, 0.9437], ["O", 0.9283, 0.566, 0.91], ["Be", 0.3499, 0.8134, 0.7778], ["O", 0.4149, 0.7167, 0.7749], ["O", 0.9036, 0.7127, 0.9574], ["Be", 0.4249, 0.6477, 0.7476], ["O", 0.4916, 0.8421, 0.6778], ["O", 0.1059, 0.2765, 0.9635], ["Be", 0.5356, 0.8298, 0.7946], ["O", 0.7997, 0.2816, 0.7257], ["O", 0.074, 0.4598, 0.8768], ["Si", 0.4902, 0.3199, 0.9475], ["O", 0.0761, 0.6202, 0.8346], ["Si", 0.8197, 0.6212, 0.755], ["O", 0.4829, 0.3074, 0.9145], ["O", 0.7173, 0.8022, 0.6852], ["O", 0.4946, 0.9479, 0.7884], ["Si", 0.0966, 0.8452, 0.7845], ["O", 0.6454, 0.1659, 0.8219], ["Be", 0.8839, 0.4042, 0.7041], ["O", 0.8056, 0.4722, 0.7582], ["Be", 0.2186, 0.1727, 0.7068], ["O", 0.834, 0.2167, 0.9638], ["Si", 0.7972, 0.4233, 0.6509], ["O", 0.4036, 0.1153, 0.8052], ["Be", 0.0256, 0.7205, 0.838], ["Si", 0.4846, 0.9187, 0.8909], ["Be", 0.6736, 0.7382, 0.7701], ["O", 0.8224, 0.9189, 0.838], ["Si", 0.0022, 0.2846, 0.7954], ["O", 0.3504, 0.146, 0.6311], ["O", 0.9948, 0.7634, 0.6797], ["Si", 0.4244, 0.7014, 0.8526], ["Si", 0.3775, 0.0395, 0.7042], ["Be", 0.2159, 0.728, 0.6456], ["O", 0.4852, 0.9843, 0.6329], ["Si", 0.249, 0.3369, 0.7568], ["O", 0.0681, 0.9852, 0.6368], ["O", 0.8154, 0.1404, 0.6333], ["O", 0.7024, 0.8529, 0.7917], ["Be", 0.408, 0.0578, 0.6451], ["O", 0.3149, 0.0134, 0.6723], ["Si", 0.6525, 0.2864, 0.8431], ["Be", 0.6516, 0.9028, 0.6824], ["Be", 0.9475, 0.8674, 0.8485], ["O", 0.6302, 0.0167, 0.8734], ["O", 0.3615, 0.7512, 0.9631], ["Be", 0.3675, 0.5185, 0.707], ["O", 0.2848, 0.5649, 0.8415], ["O", 0.1467, 0.358, 0.7777], ["Be", 0.8922, 0.0354, 0.8626], ["O", 0.2856, 0.0935, 0.7218], ["Si", 0.0538, 0.524, 0.9083], ["Si", 0.596, 0.582, 0.8669], ["Be", 0.6829, 0.1635, 0.7051], ["O", 0.0669, 0.8995, 0.9151], ["Be", 0.7272, 0.7732, 0.6505], ["Be", 0.8635, 0.6377, 0.8867], ["Si", 0.7768, 0.3145, 0.7587], ["O", 0.8913, 0.313, 0.7789], ["O", 0.664, 0.3231, 0.6319], ["O", 0.5382, 0.4723, 0.9616], ["Be", 0.9818, 0.2941, 0.9503], ["O", 0.3272, 0.2114, 0.9612], ["O", 0.3782, 0.799, 0.8692], ["Si", 0.6496, 0.6765, 0.7103], ["O", 0.8956, 0.1637, 0.8791], ["Be", 0.8669, 0.6232, 0.6925], ["Be", 0.2197, 0.1154, 0.75], ["Be", 0.2969, 0.1347, 0.7913], ["Si", 0.1656, 0.3077, 0.667], ["O", 0.6876, 0.4236, 0.8251], ["Be", 0.6838, 0.5474, 0.8125], ["O", 0.5236, 0.8496, 0.9172], ["O", 0.6305, 0.8116, 0.9637], ["O", 0.1603, 0.2095, 0.7335], ["O", 0.2429, 0.4329, 0.6881], ["O", 0.3623, 0.4803, 0.7431], ["Si", 0.3539, 0.7732, 0.6984], ["O", 0.5166, 0.5492, 0.6974], ["Si", 0.1215, 0.0456, 0.8957], ["O", 0.5164, 0.2208, 0.8644], ["O", 0.4112, 0.0003, 0.9022], ["O", 0.6145, 0.7307, 0.7402], ["O", 0.2113, 0.1887, 0.6752], ["Si", 0.7465, 0.1706, 0.8848], ["O", 0.7635, 0.5152, 0.6716], ["O", 0.5614, 0.013, 0.9626], ["Be", 0.0719, 0.6886, 0.6897], ["O", 0.9999, 0.2264, 0.6758], ["O", 0.7104, 0.621, 0.7793], ["Si", 0.848, 0.1826, 0.6652], ["O", 0.8342, 0.7459, 0.6337], ["O", 0.0295, 0.8319, 0.8164], ["O", 0.3478, 0.8911, 0.7183], ["O", 0.4709, 0.4268, 0.8644], ["O", 0.2137, 0.7101, 0.6787], ["O", 0.7323, 0.066, 0.6874], ["O", 0.9457, 0.4912, 0.634], ["O", 0.321, 0.2564, 0.7723], ["O", 0.9423, 0.1218, 0.7996], ["Si", 0.5369, 0.107, 0.7957], ["O", 0.7142, 0.1874, 0.9165], ["Si", 0.0458, 0.8646, 0.9481], ["Be", 0.2183, 0.0837, 0.652], ["O", 0.0541, 0.001, 0.9638], ["O", 0.0119, 0.3667, 0.9207], ["Be", 0.6843, 0.1765, 0.9481], ["O", 0.2092, 0.7976, 0.782], ["O", 0.1717, 0.8347, 0.9601], ["O", 0.5295, 0.7869, 0.827], ["O", 0.525, 0.6776, 0.874], ["O", 0.127, 0.7845, 0.6321], ["O", 0.1629, 0.0104, 0.7756], ["Be", 0.834, 0.9795, 0.8065], ["Be", 0.3954, 0.0944, 0.8816], ["O", 0.0031, 0.9981, 0.8707], ["O", 0.9471, 0.7381, 0.8627], ["O", 0.987, 0.5214, 0.9616], ["O", 0.6198, 0.2036, 0.768], ["Be", 0.0178, 0.3025, 0.8917], ["O", 0.6282, 0.8195, 0.6352], ["O", 0.5409, 0.1443, 0.7047], ["Si", 0.5257, 0.8571, 0.9507], ["Be", 0.4758, 0.3195, 0.8825], ["Be", 0.2332, 0.7419, 0.9455], ["O", 0.7143, 0.6023, 0.889], ["O", 0.263, 0.0982, 0.8793], ["O", 0.1218, 0.1634, 0.916]]}, "structure_after_r2scan": {"lattice_angstrom": [[9.567, 5.524, 0.0], [-9.567, 5.524, 0.0], [0.0, 0.0, 47.163]], "sites_fractional": [["Ga", 0.9919, 0.4994, 0.596], ["Ga", 0.1629, 0.8276, 0.5944], ["Ga", 0.0114, 0.9969, 0.5998], ["Ga", 0.1646, 0.3313, 0.5957], ["Ga", 0.3323, 0.6703, 0.5944], ["Ga", 0.3326, 0.1622, 0.5938], ["Ga", 0.4977, 0.4984, 0.5883], ["Ga", 0.6656, 0.8356, 0.596], ["Ga", 0.4995, 0.9996, 0.594], ["Ga", 0.6669, 0.332, 0.5939], ["Ga", 0.8332, 0.676, 0.597], ["Ga", 0.8325, 0.1636, 0.5951], ["N", 0.1616, 0.6594, 0.5809], ["N", 0.3306, 0.9943, 0.5803], ["N", 0.1667, 0.1662, 0.582], ["N", 0.3313, 0.5009, 0.5817], ["N", 0.5018, 0.8341, 0.5804], ["N", 0.4992, 0.3321, 0.5808], ["N", 0.664, 0.6676, 0.5817], ["N", 0.8398, 0.9973, 0.5836], ["N", 0.6674, 0.1654, 0.5806], ["N", 0.8291, 0.5062, 0.5816], ["N", 0.9999, 0.8331, 0.581], ["N", 0.9982, 0.3336, 0.5824], ["Ga", 0.1653, 0.6656, 0.54], ["Ga", 0.3327, 0.9983, 0.5397], ["Ga", 0.1653, 0.1654, 0.5407], ["Ga", 0.3311, 0.5002, 0.5395], ["Ga", 0.5007, 0.8339, 0.5398], ["Ga", 0.5, 0.3316, 0.5391], ["Ga", 0.6688, 0.6688, 0.5397], ["Ga", 0.8356, 0.9996, 0.5414], ["Ga", 0.6669, 0.1659, 0.5398], ["Ga", 0.8335, 0.5021, 0.5404], ["Ga", 0.0002, 0.8341, 0.5404], ["Ga", 0.9995, 0.3338, 0.5407], ["N", 0.0, 0.5, 0.5263], ["N", 0.1667, 0.8333, 0.5263], ["N", 0.0, 0.0, 0.5263], ["N", 0.1667, 0.3333, 0.5263], ["N", 0.3333, 0.6667, 0.5263], ["N", 0.3333, 0.1667, 0.5263], ["N", 0.5, 0.5, 0.5263], ["N", 0.6667, 0.8333, 0.5263], ["N", 0.5, 0.0, 0.5263], ["N", 0.6667, 0.3333, 0.5263], ["N", 0.8333, 0.6667, 0.5263], ["N", 0.8333, 0.1667, 0.5263], ["Ga", 0.0, 0.5, 0.4848], ["Ga", 0.1667, 0.8333, 0.4848], ["Ga", 0.0, 0.0, 0.4848], ["Ga", 0.1667, 0.3333, 0.4848], ["Ga", 0.3333, 0.6667, 0.4848], ["Ga", 0.3333, 0.1667, 0.4848], ["Ga", 0.5, 0.5, 0.4848], ["Ga", 0.6667, 0.8333, 0.4848], ["Ga", 0.5, 0.0, 0.4848], ["Ga", 0.6667, 0.3333, 0.4848], ["Ga", 0.8333, 0.6667, 0.4848], ["Ga", 0.8333, 0.1667, 0.4848], ["N", 0.1667, 0.6667, 0.4712], ["N", 0.3333, 1.0, 0.4712], ["N", 0.1667, 0.1667, 0.4712], ["N", 0.3333, 0.5, 0.4712], ["N", 0.5, 0.8333, 0.4712], ["N", 0.5, 0.3333, 0.4712], ["N", 0.6667, 0.6667, 0.4712], ["N", 0.8333, 1.0, 0.4712], ["N", 0.6667, 0.1667, 0.4712], ["N", 0.8333, 0.5, 0.4712], ["N", 0.0, 0.8333, 0.4712], ["N", 1.0, 0.3333, 0.4712], ["Ga", 0.1667, 0.6667, 0.4297], ["Ga", 0.3333, 1.0, 0.4297], ["Ga", 0.1667, 0.1667, 0.4297], ["Ga", 0.3333, 0.5, 0.4297], ["Ga", 0.5, 0.8333, 0.4297], ["Ga", 0.5, 0.3333, 0.4297], ["Ga", 0.6667, 0.6667, 0.4297], ["Ga", 0.8333, 1.0, 0.4297], ["Ga", 0.6667, 0.1667, 0.4297], ["Ga", 0.8333, 0.5, 0.4297], ["Ga", 0.0, 0.8333, 0.4297], ["Ga", 1.0, 0.3333, 0.4297], ["N", 0.0, 0.5, 0.4161], ["N", 0.1667, 0.8333, 0.4161], ["N", 0.0, 0.0, 0.4161], ["N", 0.1667, 0.3333, 0.4161], ["N", 0.3333, 0.6667, 0.4161], ["N", 0.3333, 0.1667, 0.4161], ["N", 0.5, 0.5, 0.4161], ["N", 0.6667, 0.8333, 0.4161], ["N", 0.5, 0.0, 0.4161], ["N", 0.6667, 0.3333, 0.4161], ["N", 0.8333, 0.6667, 0.4161], ["N", 0.8333, 0.1667, 0.4161], ["Ga", 0.0, 0.5, 0.3746], ["Ga", 0.1667, 0.8333, 0.3746], ["Ga", 0.0, 0.0, 0.3746], ["Ga", 0.1667, 0.3333, 0.3746], ["Ga", 0.3333, 0.6667, 0.3746], ["Ga", 0.3333, 0.1667, 0.3746], ["Ga", 0.5, 0.5, 0.3746], ["Ga", 0.6667, 0.8333, 0.3746], ["Ga", 0.5, 0.0, 0.3746], ["Ga", 0.6667, 0.3333, 0.3746], ["Ga", 0.8333, 0.6667, 0.3746], ["Ga", 0.8333, 0.1667, 0.3746], ["N", 0.1667, 0.6667, 0.3611], ["N", 0.3333, 1.0, 0.3611], ["N", 0.1667, 0.1667, 0.3611], ["N", 0.3333, 0.5, 0.3611], ["N", 0.5, 0.8333, 0.3611], ["N", 0.5, 0.3333, 0.3611], ["N", 0.6667, 0.6667, 0.3611], ["N", 0.8333, 1.0, 0.3611], ["N", 0.6667, 0.1667, 0.3611], ["N", 0.8333, 0.5, 0.3611], ["N", 0.0, 0.8333, 0.3611], ["N", 1.0, 0.3333, 0.3611], ["H", 0.3333, 1.0, 0.3394], ["H", 0.1667, 0.1667, 0.3394], ["H", 0.3333, 0.5, 0.3394], ["H", 0.5, 0.8333, 0.3394], ["H", 0.6667, 0.6667, 0.3394], ["H", 0.6667, 0.1667, 0.3394], ["H", 0.8333, 0.5, 0.3394], ["H", 0.0, 0.8333, 0.3394], ["H", 1.0, 0.3333, 0.3394], ["Ga", 0.9959, 0.4992, 0.0002], ["Ga", 0.1725, 0.8357, 0.0008], ["Ga", 0.0033, 0.0012, 0.0016], ["Ga", 0.1629, 0.3339, 0.0], ["Ga", 0.3385, 0.6747, 0.0008], ["Ga", 0.3305, 0.1735, 0.9993], ["Ga", 0.5061, 0.5011, 0.9985], ["Ga", 0.6678, 0.8345, 0.0011], ["Ga", 0.508, 0.0058, 0.0007], ["Ga", 0.6582, 0.3279, 0.9995], ["Ga", 0.839, 0.6701, 0.9983], ["Ga", 0.835, 0.1726, 0.0004], ["N", 0.1667, 0.6668, 0.0132], ["N", 0.3373, 0.0061, 0.0117], ["N", 0.1663, 0.1693, 0.0145], ["N", 0.3369, 0.5039, 0.0112], ["N", 0.5026, 0.8375, 0.0153], ["N", 0.4969, 0.3328, 0.0146], ["N", 0.673, 0.669, 0.0126], ["N", 0.8362, 0.0033, 0.0128], ["N", 0.6683, 0.1702, 0.0149], ["N", 0.8275, 0.4995, 0.0121], ["N", 0.0033, 0.8322, 0.0139], ["N", 0.0014, 0.3386, 0.0148], ["Ga", 0.1665, 0.6662, 0.055], ["Ga", 0.3346, 0.0019, 0.0545], ["Ga", 0.1672, 0.1674, 0.0554], ["Ga", 0.3341, 0.5003, 0.0541], ["Ga", 0.5004, 0.8342, 0.0558], ["Ga", 0.4997, 0.3331, 0.0551], ["Ga", 0.6677, 0.6664, 0.0545], ["Ga", 0.8336, 0.0009, 0.0548], ["Ga", 0.667, 0.1675, 0.0554], ["Ga", 0.8317, 0.4997, 0.0543], ["Ga", 0.9998, 0.8325, 0.0553], ["Ga", 0.0002, 0.3339, 0.0554], ["N", 0.0, 0.5, 0.0686], ["N", 0.1667, 0.8333, 0.0686], ["N", 0.0, 0.0, 0.0686], ["N", 0.1667, 0.3333, 0.0686], ["N", 0.3333, 0.6667, 0.0686], ["N", 0.3333, 0.1667, 0.0686], ["N", 0.5, 0.5, 0.0686], ["N", 0.6667, 0.8333, 0.0686], ["N", 0.5, 0.0, 0.0686], ["N", 0.6667, 0.3333, 0.0686], ["N", 0.8333, 0.6667, 0.0686], ["N", 0.8333, 0.1667, 0.0686], ["Ga", 0.0, 0.5, 0.1101], ["Ga", 0.1667, 0.8333, 0.1101], ["Ga", 0.0, 0.0, 0.1101], ["Ga", 0.1667, 0.3333, 0.1101], ["Ga", 0.3333, 0.6667, 0.1101], ["Ga", 0.3333, 0.1667, 0.1101], ["Ga", 0.5, 0.5, 0.1101], ["Ga", 0.6667, 0.8333, 0.1101], ["Ga", 0.5, 0.0, 0.1101], ["Ga", 0.6667, 0.3333, 0.1101], ["Ga", 0.8333, 0.6667, 0.1101], ["Ga", 0.8333, 0.1667, 0.1101], ["N", 0.1667, 0.6667, 0.1237], ["N", 0.3333, 1.0, 0.1237], ["N", 0.1667, 0.1667, 0.1237], ["N", 0.3333, 0.5, 0.1237], ["N", 0.5, 0.8333, 0.1237], ["N", 0.5, 0.3333, 0.1237], ["N", 0.6667, 0.6667, 0.1237], ["N", 0.8333, 1.0, 0.1237], ["N", 0.6667, 0.1667, 0.1237], ["N", 0.8333, 0.5, 0.1237], ["N", 0.0, 0.8333, 0.1237], ["N", 1.0, 0.3333, 0.1237], ["Ga", 0.1667, 0.6667, 0.1652], ["Ga", 0.3333, 1.0, 0.1652], ["Ga", 0.1667, 0.1667, 0.1652], ["Ga", 0.3333, 0.5, 0.1652], ["Ga", 0.5, 0.8333, 0.1652], ["Ga", 0.5, 0.3333, 0.1652], ["Ga", 0.6667, 0.6667, 0.1652], ["Ga", 0.8333, 1.0, 0.1652], ["Ga", 0.6667, 0.1667, 0.1652], ["Ga", 0.8333, 0.5, 0.1652], ["Ga", 0.0, 0.8333, 0.1652], ["Ga", 1.0, 0.3333, 0.1652], ["N", 0.0, 0.5, 0.1788], ["N", 0.1667, 0.8333, 0.1788], ["N", 0.0, 0.0, 0.1788], ["N", 0.1667, 0.3333, 0.1788], ["N", 0.3333, 0.6667, 0.1788], ["N", 0.3333, 0.1667, 0.1788], ["N", 0.5, 0.5, 0.1788], ["N", 0.6667, 0.8333, 0.1788], ["N", 0.5, 0.0, 0.1788], ["N", 0.6667, 0.3333, 0.1788], ["N", 0.8333, 0.6667, 0.1788], ["N", 0.8333, 0.1667, 0.1788], ["Ga", 0.0, 0.5, 0.2203], ["Ga", 0.1667, 0.8333, 0.2203], ["Ga", 0.0, 0.0, 0.2203], ["Ga", 0.1667, 0.3333, 0.2203], ["Ga", 0.3333, 0.6667, 0.2203], ["Ga", 0.3333, 0.1667, 0.2203], ["Ga", 0.5, 0.5, 0.2203], ["Ga", 0.6667, 0.8333, 0.2203], ["Ga", 0.5, 0.0, 0.2203], ["Ga", 0.6667, 0.3333, 0.2203], ["Ga", 0.8333, 0.6667, 0.2203], ["Ga", 0.8333, 0.1667, 0.2203], ["N", 0.1667, 0.6667, 0.2338], ["N", 0.3333, 1.0, 0.2338], ["N", 0.1667, 0.1667, 0.2338], ["N", 0.3333, 0.5, 0.2338], ["N", 0.5, 0.8333, 0.2338], ["N", 0.5, 0.3333, 0.2338], ["N", 0.6667, 0.6667, 0.2338], ["N", 0.8333, 1.0, 0.2338], ["N", 0.6667, 0.1667, 0.2338], ["N", 0.8333, 0.5, 0.2338], ["N", 0.0, 0.8333, 0.2338], ["N", 1.0, 0.3333, 0.2338], ["H", 0.3333, 1.0, 0.2555], ["H", 0.1667, 0.1667, 0.2555], ["H", 0.3333, 0.5, 0.2555], ["H", 0.5, 0.8333, 0.2555], ["H", 0.6667, 0.6667, 0.2555], ["H", 0.6667, 0.1667, 0.2555], ["H", 0.8333, 0.5, 0.2555], ["H", 0.0, 0.8333, 0.2555], ["H", 1.0, 0.3333, 0.2555], ["O", 0.6526, 0.6311, 0.8328], ["O", 0.7764, 0.6367, 0.7219], ["O", 0.7769, 0.2912, 0.8652], ["O", 0.9678, 0.5573, 0.7065], ["O", 0.1871, 0.3389, 0.6335], ["O", 0.8281, 0.3159, 0.6748], ["Be", 0.4878, 0.8382, 0.6432], ["Be", 0.0098, 0.8181, 0.6482], ["Be", 0.1688, 0.2085, 0.9474], ["O", 0.5991, 0.2726, 0.9616], ["O", 0.0368, 0.3547, 0.8257], ["O", 0.9654, 0.7506, 0.7621], ["O", 0.3674, 0.664, 0.7181], ["Be", 0.6734, 0.7812, 0.8262], ["O", 0.1802, 0.6416, 0.9208], ["Si", 0.117, 0.5101, 0.8392], ["O", 0.3382, 0.7121, 0.6321], ["Be", 0.9237, 0.5698, 0.9426], ["O", 0.9235, 0.5531, 0.9094], ["Be", 0.3529, 0.8133, 0.7773], ["O", 0.4175, 0.7158, 0.7749], ["O", 0.91, 0.7001, 0.9566], ["Be", 0.4223, 0.6438, 0.7478], ["O", 0.4959, 0.8421, 0.6779], ["O", 0.112, 0.2963, 0.9626], ["Be", 0.5373, 0.829, 0.7947], ["O", 0.7994, 0.2784, 0.7262], ["O", 0.0831, 0.4945, 0.8729], ["Si", 0.4915, 0.3255, 0.9471], ["O", 0.0681, 0.6099, 0.8259], ["Si", 0.8183, 0.6143, 0.7552], ["O", 0.4877, 0.3186, 0.9143], ["O", 0.7187, 0.7988, 0.6855], ["O", 0.4962, 0.9469, 0.7879], ["Si", 0.0975, 0.8438, 0.7835], ["O", 0.6395, 0.1594, 0.8219], ["Be", 0.8869, 0.4022, 0.7049], ["O", 0.8116, 0.4687, 0.7591], ["Be", 0.2257, 0.1745, 0.7063], ["O", 0.8307, 0.2136, 0.9634], ["Si", 0.8008, 0.4207, 0.6512], ["O", 0.3963, 0.1091, 0.8048], ["Be", 0.0243, 0.709, 0.8356], ["Si", 0.4774, 0.9086, 0.8903], ["Be", 0.6727, 0.7309, 0.7703], ["O", 0.8267, 0.9071, 0.8382], ["Si", 0.9976, 0.2745, 0.7956], ["O", 0.3538, 0.1445, 0.6311], ["O", 0.9965, 0.7607, 0.6799], ["Si", 0.4209, 0.695, 0.8512], ["Si", 0.3833, 0.0418, 0.704], ["Be", 0.2195, 0.729, 0.6459], ["O", 0.4881, 0.9836, 0.633], ["Si", 0.2442, 0.3338, 0.7562], ["O", 0.0721, 0.985, 0.6367], ["O", 0.8209, 0.1432, 0.6334], ["O", 0.7048, 0.8468, 0.7918], ["Be", 0.4108, 0.0564, 0.6454], ["O", 0.3164, 0.0116, 0.6724], ["Si", 0.6523, 0.2788, 0.844], ["Be", 0.6552, 0.9015, 0.6831], ["Be", 0.9573, 0.8587, 0.8466], ["O", 0.6231, 0.0086, 0.8733], ["O", 0.3612, 0.7471, 0.963], ["Be", 0.3685, 0.5183, 0.7068], ["O", 0.2845, 0.5671, 0.837], ["O", 0.1354, 0.3509, 0.7758], ["Be", 0.8959, 0.0222, 0.8624], ["O", 0.2926, 0.0963, 0.7217], ["Si", 0.0529, 0.5152, 0.9047], ["Si", 0.5868, 0.5687, 0.8658], ["Be", 0.6869, 0.1633, 0.7049], ["O", 0.0755, 0.9073, 0.9153], ["Be", 0.7308, 0.7734, 0.6506], ["Be", 0.8593, 0.6238, 0.8849], ["Si", 0.7725, 0.3075, 0.7594], ["O", 0.8771, 0.2915, 0.78], ["O", 0.6687, 0.3201, 0.632], ["O", 0.5389, 0.476, 0.9619], ["Be", 0.9775, 0.3358, 0.9515], ["O", 0.3217, 0.2184, 0.9601], ["O", 0.3722, 0.7893, 0.8686], ["Si", 0.6508, 0.6718, 0.7105], ["O", 0.8884, 0.1364, 0.8822], ["Be", 0.8697, 0.6198, 0.6925], ["Be", 0.2215, 0.1158, 0.7494], ["Be", 0.291, 0.1306, 0.7908], ["Si", 0.1699, 0.308, 0.6667], ["O", 0.6874, 0.4171, 0.8263], ["Be", 0.6793, 0.5368, 0.8125], ["O", 0.5165, 0.841, 0.9169], ["O", 0.6324, 0.8129, 0.9633], ["O", 0.1621, 0.2085, 0.7323], ["O", 0.2456, 0.4365, 0.6871], ["O", 0.3592, 0.4776, 0.7428], ["Si", 0.3589, 0.7754, 0.6987], ["O", 0.5169, 0.546, 0.6974], ["Si", 0.1255, 0.0494, 0.8959], ["O", 0.5156, 0.2145, 0.8652], ["O", 0.3989, 0.9853, 0.9019], ["O", 0.6168, 0.7268, 0.7403], ["O", 0.2189, 0.1916, 0.6748], ["Si", 0.7462, 0.1587, 0.8851], ["O", 0.7658, 0.5128, 0.6715], ["O", 0.5579, 0.0091, 0.9621], ["Be", 0.0756, 0.6886, 0.6903], ["O", 0.0044, 0.2227, 0.6758], ["O", 0.7062, 0.6107, 0.7791], ["Si", 0.8529, 0.1822, 0.6655], ["O", 0.837, 0.7451, 0.6338], ["O", 0.0348, 0.8324, 0.8161], ["O", 0.3564, 0.8951, 0.7185], ["O", 0.4585, 0.4151, 0.8634], ["O", 0.2187, 0.7146, 0.679], ["O", 0.7369, 0.0651, 0.6875], ["O", 0.9487, 0.4891, 0.6341], ["O", 0.3156, 0.2543, 0.7724], ["O", 0.946, 0.1132, 0.8002], ["Si", 0.5319, 0.104, 0.7957], ["O", 0.7093, 0.1763, 0.9165], ["Si", 0.0461, 0.8592, 0.9478], ["Be", 0.2223, 0.0834, 0.652], ["O", 0.0431, 0.9877, 0.9639], ["O", 0.0101, 0.3577, 0.9181], ["Be", 0.6826, 0.1682, 0.9478], ["O", 0.2126, 0.8009, 0.7796], ["O", 0.1739, 0.832, 0.9596], ["O", 0.5336, 0.7884, 0.8272], ["O", 0.5157, 0.6647, 0.8732], ["O", 0.1293, 0.7833, 0.6322], ["O", 0.1589, 0.0079, 0.7745], ["Be", 0.8379, 0.97, 0.8068], ["Be", 0.3999, 0.0935, 0.8832], ["O", 0.0194, 0.9984, 0.8691], ["O", 0.9522, 0.7275, 0.8617], ["O", 0.9766, 0.4868, 0.9612], ["O", 0.6124, 0.2027, 0.7679], ["Be", 0.0075, 0.227, 0.9043], ["O", 0.6317, 0.8194, 0.6352], ["O", 0.5464, 0.1467, 0.7031], ["Si", 0.5242, 0.8535, 0.9503], ["Be", 0.4514, 0.3036, 0.8822], ["Be", 0.2367, 0.7406, 0.9445], ["O", 0.7109, 0.5922, 0.8867], ["O", 0.2812, 0.1271, 0.8847], ["O", 0.1033, 0.165, 0.9153]]}, "definitions": "The barrier for holes is the channel's valence edge less the insulator's, and that for electrons is the insulator's conduction edge less the channel's. By our own rule, the glass's valence edge passes over one filled level for every 20 anions, which in oxides usually puts it 0.2 to 0.7 eV under the highest, and with nitrogen can put it further. Its conduction edge passes over up to as many empty levels that are spread over fewer than ten atoms.", "run_times": ["r²SCAN and HSE06 on the channel's crystal (4 atoms): 11 s on 16 vCPUs (Intel Xeon).", "melt, quench and vibrations of the glass with PET-MAD, 6 runs (132 atoms): 2,958 to 4,995 s each on 4 vCPUs (AMD EPYC).", "r²SCAN relaxation of the glass in the DFT code, 6 runs (132 atoms): 100 to 735 s each on 16 vCPUs (AMD EPYC, Intel Xeon).", "levels of the glass in the DFT code, once with HSE06 and twice with dielectric-dependent PBE0, 6 runs (132 atoms): 166 to 368 s each on 16 vCPUs (AMD EPYC, Intel Xeon).", "melt and quench of the insulator on the channel with PET-MAD, 10 runs (314 atoms): 649 to 1,782 s each on 16 vCPUs (AMD EPYC, Intel Xeon).", "r²SCAN relaxation of the stack in the DFT code, 10 runs (404 atoms): 347 to 1,100 s each on 16 vCPUs (AMD EPYC, Intel Xeon)."]}